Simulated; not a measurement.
{"formula": "RbK2InI4", "space_group": "P2/m", "property": "spin–orbit splittings at the band edges", "method": {"name": "r²SCAN with spin–orbit coupling", "program": "dft", "known_error": "In our tests on 11 semiconductors with no atom heavier than tellurium, r²SCAN's split-off energies were typically 5% under the measured ones (in Carrier and Wei, arXiv:cond-mat/0403409), while its gaps are usually too narrow, and its spin splittings have had only one test against measurement (Sakano et al., arXiv:1205.3005)."}, "notes": ["The bands, and so the gap, were made self-consistent with spin–orbit coupling, with no atom moved.", "The crystal has an inversion, which with time reversal keeps every level twofold, so no band's spins are split.", "Coordinates of k are in the reciprocal axes of the conventional cell.", "The remaining notes are on the crystal's structure and ground state.", "The gap of a halide in r²SCAN+rVV10 is typically 25 to 35% too narrow, by our tests."], "values": {"r²SCAN_gap_without_the_coupling_eV": 3.28, "r²SCAN_gap_with_the_coupling_eV": 3.19, "valence_top_at": "zone-boundary point k = (0, 0, 0.5)", "conduction_bottom_at": "zone-boundary point k = (0.5, 0, 0)", "valence_spin_splitting_meV": 0, "valence_spin_splitting_coefficient_α_eV_Å": 0, "conduction_spin_splitting_meV": 0, "conduction_spin_splitting_coefficient_α_eV_Å": 0}, "structure": {"cell": {"a": 8.626, "b": 4.984, "c": 8.682, "beta": 109.35}, "sites": [["Rb", "1a", 0, 0, 0], ["K", "1f", 0, 0.5, 0.5], ["K", "1g", 0.5, 0, 0.5], ["In", "1e", 0.5, 0.5, 0], ["I", "2m", 0.2552, 0, 0.7468], ["I", "2n", 0.2591, 0.5, 0.2576]], "relaxed_in": "r²SCAN+rVV10", "starting_structure": "a calculated one from the Alexandria database"}, "ground_state": {"method": "r²SCAN+rVV10", "program": "dft", "energy_above_hull_meV_per_atom": 24, "magnetic_order": "none"}, "notes_on_the_results": {"notes": ["Without the coupling, neither edge is a threefold level that lies clear of the other bands, so no split-off energy is given."]}, "run_times": {"this_property": ["r²SCAN single point, 2 runs (8 atoms): 8 s (32 k-points) and 20 s (120 k-points) on 4 vCPUs (Intel Xeon).", "r²SCAN single point with band energies, 3 runs (8 atoms, 32 k-points): from 10 s (bands at 10 k-points) to 31 s (bands at 70 k-points) on 4 vCPUs (Intel Xeon), summing to 59 s.", "r²SCAN+SOC single point with band energies (8 atoms, 32 k-points, with a search for the band edges over many further k-points): 15 s on 16 vCPUs (Intel Xeon).", "Together these used 9.8 vCPU-minutes."]}}